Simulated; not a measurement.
{"formula": "LiSmGe2", "space_group": "Pnma", "property": "electric field gradients and quadrupole couplings", "method": {"name": "r²SCAN", "program": "our DFT code", "known_error": "In our tests on 74 crystals, 83 quadrupole couplings of various elements lay typically 10% from the measured ones, and within 25% four times in five, though small ones can be far off."}, "notes": ["The gradients are for atoms at rest. Vzz is the tensor's principal value of largest size. A coupling is the size of eQVzz/h, for the isotope's tabulated quadrupole moment Q (Stone, IAEA, INDC(NDS)-0833, 2021). A site's number counts its element's sites in the structure's order.", "In our tests on five metals of lanthanides with 4f in the core, each relaxed in both codes, our DFT code's and VASP's gradients at atoms other than the lanthanide and Pt differed by up to a quarter, and small ones and their asymmetries by more.", "Any hyperfine field from the 4f moments of Sm is left out.", "The remaining notes are on the crystal's structure and ground state.", "Sm is calculated as trivalent, with its 4f electrons held in the core, so their moment and levels are left out. Its PAW file is pslibrary's, regenerated with an added f projector that was set by agreement with VASP."], "caution": "Some of these results are doubtful; see the notes after them.", "values": {"sites": {"Li": {"Vzz_1e21_V_per_m2": -0.02}, "Sm": {"Vzz_1e21_V_per_m2": null}, "Ge1": {"Vzz_1e21_V_per_m2": -8.01, "asymmetry": 0.36, "isotope": "73Ge", "quadrupole_coupling_size_MHz": 37.9, "highest_NQR_line_MHz": 6.26}, "Ge2": {"Vzz_1e21_V_per_m2": -8.62, "asymmetry": 0.41, "isotope": "73Ge", "quadrupole_coupling_size_MHz": 40.8, "highest_NQR_line_MHz": 6.71}}}, "structure": {"cell": {"a": 7.812, "b": 3.901, "c": 10.561}, "sites": [["Li", "4c", 0.0116, 0.25, 0.1082], ["Sm", "4c", 0.3621, 0.25, 0.864], ["Ge", "4c", 0.2733, 0.25, 0.5658], ["Ge", "4c", 0.346, 0.25, 0.1848]], "relaxed_in": "r²SCAN", "starting_structure": "a measured one from the Crystallography Open Database"}, "ground_state": {"method": "r²SCAN", "program": "our DFT code", "energy_above_hull_meV_per_atom": 0, "magnetic_order_without_4f_moments": "none"}, "notes_on_the_results": {"notes": ["In 10²¹ V/m², Vzz comes out as −10.3 (asymmetry 0.90) at Sm. That isn't given as a value, since the 4f electrons are frozen as a round shell, which leaves out their own gradient.", "At Ge1 and Ge2, a coarser mesh of k-points may change the gradient by up to a quarter, or by 0.04 × 10²¹ V/m² where it is small.", "At Li the asymmetry comes out as 0.83, with Vzz towards a neighbouring Ge, and 7Li's coupling and highest NQR line as 0.024 and 0.013 MHz. Only Vzz is given as a value, and it shows only that the gradient is near zero, since in a metal so small a one may be mostly the k-mesh's noise.", "Where the asymmetry is near 1, Vzz's sign and axis say little."]}, "run_times": {"this_property": ["Our DFT code, r²SCAN single point with electric field gradients, 2 runs (16 atoms): 14 s (300 k-points) and 18 s (576 k-points) on 16 vCPUs (AMD EPYC)."]}}